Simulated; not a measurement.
{"formula": "LiIr(SO4)2", "space_group": "C2/m", "property": "effective masses", "method": {"name": "r²SCAN without spin–orbit coupling or phonons, as the bare bands' conductivity masses, averaged over each edge's carriers at 300 K", "program": "The DFT code and BoltzTraP2 26.3.1"}, "notes": ["A carrier's mass is the harmonic mean over directions.", "The distance to the next band is the least at one k-point, among the states within 0.1 eV of the edge.", "Spin–orbit coupling on its heavy atoms can change the masses markedly.", "Values are capped at 50 mₑ. A heavier mass is only rough, and the interpolation's noise can make it far too light.", "Coordinates of k are in the reciprocal axes of the conventional cell.", "The remaining notes are on the crystal's structure and ground state.", "In our tests on compounds of Rh, Ir, Pd, Pt or Au with oxygen or a halogen, the gap in r²SCAN was typically 30 to 50% narrower than HSE06's, which may itself be too wide."], "caution": "Some of these results are doubtful; see the notes after them.", "structure": {"cell": {"a": 7.921, "b": 5.176, "c": 6.524, "beta": 92.04}, "sites": [["Li", "2a", 0, 0, 0], ["Ir", "2c", 0, 0, 0.5], ["S", "4i", 0.346, 0, 0.2664], ["O", "4i", 0.2413, 0, 0.0829], ["O", "4i", 0.2547, 0, 0.4611], ["O", "8j", 0.04, 0.2654, 0.7329]], "relaxed_in": "r²SCAN", "starting_structure": "a calculated one, made by putting other elements into a structure from the Materials Project or the Crystallography Open Database and relaxing it with the learned potential PET-OMat"}, "values": {"electron_mass_mₑ": 1.6, "electron_masses_by_direction_mₑ": {"along b": 0.63, "at 14° from the normal to the ab plane": 6.4, "at 14° from a": 14}, "electron_density_of_states_mass_mₑ": 4.6, "effective_density_of_conduction_states_at_300_K_per_cm3": 2.5e+20, "conduction_bottom_at": "zone-boundary point k = (0.5, 0.5, −0.5)", "distance_to_the_next_conduction_band_eV": 0.68, "hole_mass_mₑ": 3.8, "hole_masses_by_direction_mₑ": {"along b": 1.3, "at 5° from c": "over 50", "at 5° from the normal to the bc plane": "over 50"}, "hole_density_of_states_mass_mₑ": 14, "effective_density_of_valence_states_at_300_K_per_cm3": 1.3e+21, "valence_top_at": "zone-boundary point k = (0.5, 0.5, 0)", "distance_to_the_next_valence_band_eV": 0.19}, "ground_state": {"method": "r²SCAN", "program": "dft", "energy_above_hull_meV_per_atom": 6, "magnetic_order": "none"}, "notes_on_the_results": {"notes": ["Holes, whose edge lies at the zone-boundary point k = (0.5, 0.5, 0): 1.30 mₑ along b, 150 at 5° from c and 210 at 5° from the normal to the bc plane, with a harmonic mean of 3.85. Their density-of-states mass, with all bands and valleys, is 13.8 mₑ. At the edge's own wavevector, the next band lies 0.42 eV lower. Among the states within 0.1 eV of the edge, that vertical distance falls to about 0.19 eV.", "The gap of these bands, 2.17 eV, is well under HSE06's with spin–orbit coupling, 3.62, so their edges may be other states than the real ones, or have other shapes."], "on_the_method": {"known_error": "We have no test on bands as narrow as its holes', whose masses depend strongly on the functional, and whose real carriers often hop as small polarons."}}, "run_times": {"this_property": ["r²SCAN single point with band energies (12 atoms, 75 k-points, bands at 115 k-points): 22 s on 4 vCPUs (Intel Xeon).", "r²SCAN single point with band energies, 4 runs (12 atoms, 75 k-points): from 8 s (bands at 263 k-points) to 31 s (bands at 320 k-points) on 16 vCPUs (Intel Xeon), summing to 64 s.", "BoltzTraP2, band interpolation and Boltzmann transport (12 atoms, 3 bands, 623 irreducible k-points): 8 s on 4 vCPUs (AMD EPYC).", "Together these used 19 vCPU-minutes."]}}